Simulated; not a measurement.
{"material": "amorphous Sr₀.₈Si₀.₂O₁.₂ on Si", "family": "amorphous insulators on silicon, germanium and other cubic channels", "design": {"channel": "Si", "host": "Sr", "guest": "Si", "share": 0.2, "nitrogen": 0}, "what": "one cell of amorphous Sr₀.₈Si₀.₂O₁.₂", "formula": "Sr36O54Si9", "method": "Quenched from the melt with the learned potential PET-MAD, which also gave the vibrations, and relaxed with its cell in r²SCAN (our DFT code). The gap with vibrations is from one snapshot, so its difference from the gap at rest is noisy. A gap is at Γ. It passes over one filled level for every 20 anions, and up to as many empty ones that are spread over fewer than ten atoms. Our DFT code is version 0.2.0, and VASP is version 6.6.1, in our patched build r10. PET-MAD gives forces in two ways, as the gradient of its energy and by a quicker direct prediction, which needn't agree with it. This cell was quenched with the gradient, and the glasses in the method's own check against measurements with the direct forces. The optical permittivity is from r²SCAN in VASP.", "check_against_measurements": {"summary": "This method failed its check, against internal photoemission from one group on 12 channels and photoemission from seven groups on silicon. Between channels, a change in the insulator's conduction edge over the channel's valence edge was 0.68 eV off (root mean square), where 0.5 was allowed and predicting no change gives 0.70. A change of insulator was 0.69 eV off for electrons, against 0.64, and 0.87 for holes, against 0.92. Without silica, both were about twice as far off as predicting no change. Against internal photoemission, the conduction edges of insulators other than silica lay 0.5 eV too low on silicon, on average, and 0.5 eV too high on germanium. Barriers for holes were 0.7 eV too high on average, and Al₂O₃'s and HfO₂'s on silicon 0.9 to 2.3 eV too high. Nine of the alloy channels weren't compared, SiGe among them. The channel's gap, which the barrier for electrons subtracts, is unchecked, as are the density, the permittivity and the bonds.", "properties": {}}, "caveats": ["By our own rule, a cell is partly crystallised if its cations' strongest Bragg peak is over half a perfect crystal's. Glassy ones have 0.15 to 0.4 of it, and some lie between.", "The hybrid's gaps of these glasses can miss those of real films by about 2 eV either way. Silica's is 9.9 eV against a measured 8.9 (Afanas'ev and Stesmans, 2000)."], "quench_ps": 13.8, "partly_crystallised": false, "density_g_cm3": 4.025, "optical_permittivity_zz": 2.927, "gap_ev": {"r2scan": 3.273, "hse06": 4.242, "dielectric_dependent_pbe0": 5.768, "dielectric_dependent_pbe0_with_vibrations": 5.6}, "cations": {"Si": {"anions_around": 4.0, "median_bond_angstrom": 1.637}, "Sr": {"anions_around": 5.806, "median_bond_angstrom": 2.551}}, "largest_force_left_ev_angstrom": 0.039, "structure_from_learned_potential": {"lattice_angstrom": [[12.122, 0.0, 0.0], [0.0, 12.122, 0.0], [0.0, 0.0, 12.122]], "sites_fractional": [["Si", 0.1295, 0.4801, 0.208], ["Si", 0.2897, 0.8711, 0.1648], ["Si", 0.8306, 0.5064, 0.9634], ["Sr", 0.7539, 0.9139, 0.4215], ["Sr", 0.9794, 0.8039, 0.0052], ["O", 0.3945, 0.8591, 0.7556], ["O", 0.1281, 0.7318, 0.9076], ["Sr", 0.9945, 0.2311, 0.371], ["O", 0.6359, 0.8094, 0.969], ["O", 0.1402, 0.9437, 0.6884], ["O", 0.1003, 0.2306, 0.8656], ["O", 0.2528, 0.4656, 0.2628], ["O", 0.75, 0.3152, 0.6511], ["Sr", 0.5239, 0.5127, 0.8541], ["O", 0.9062, 0.6903, 0.6985], ["O", 0.9393, 0.1269, 0.1278], ["O", 0.3374, 0.237, 0.6101], ["O", 0.605, 0.0973, 0.1156], ["Sr", 0.4572, 0.7688, 0.9196], ["O", 0.9352, 0.1042, 0.7011], ["Sr", 0.4437, 0.1294, 0.9925], ["O", 0.6989, 0.6186, 0.2684], ["Si", 0.6324, 0.0489, 0.2378], ["O", 0.1533, 0.475, 0.0734], ["Sr", 0.0192, 0.3364, 0.0315], ["O", 0.153, 0.8709, 0.1564], ["Sr", 0.7547, 0.7335, 0.8284], ["Sr", 0.9471, 0.0798, 0.9056], ["O", 0.9704, 0.0163, 0.3147], ["O", 0.4182, 0.947, 0.512], ["Sr", 0.9436, 0.8945, 0.6827], ["O", 0.9338, 0.4566, 0.8899], ["O", 0.1375, 0.5011, 0.4966], ["Sr", 0.5511, 0.815, 0.6236], ["O", 0.2901, 0.1262, 0.8427], ["Sr", 0.7739, 0.5166, 0.6708], ["Sr", 0.3875, 0.0964, 0.393], ["Sr", 0.1566, 0.0817, 0.1874], ["O", 0.5506, 0.1944, 0.6043], ["O", 0.3329, 0.9786, 0.2334], ["Sr", 0.223, 0.8991, 0.8617], ["O", 0.5825, 0.1208, 0.3374], ["O", 0.1119, 0.7659, 0.4646], ["Sr", 0.4273, 0.0515, 0.6989], ["Sr", 0.3049, 0.3354, 0.7934], ["Sr", 0.0496, 0.5893, 0.7981], ["Sr", 0.7177, 0.7647, 0.1372], ["O", 0.77, 0.068, 0.2515], ["Sr", 0.2572, 0.3443, 0.4292], ["O", 0.7492, 0.553, 0.4712], ["O", 0.8504, 0.6386, 0.9927], ["Sr", 0.7612, 0.2462, 0.1247], ["O", 0.076, 0.6008, 0.2396], ["O", 0.4756, 0.3899, 0.6912], ["O", 0.3227, 0.756, 0.2282], ["O", 0.7908, 0.1969, 0.9172], ["O", 0.8758, 0.9067, 0.1489], ["Sr", 0.6744, 0.291, 0.4524], ["Sr", 0.0262, 0.8126, 0.3], ["Sr", 0.2291, 0.663, 0.0583], ["O", 0.0791, 0.2979, 0.5525], ["O", 0.966, 0.4692, 0.6289], ["O", 0.5691, 0.0863, 0.8375], ["O", 0.2029, 0.1788, 0.352], ["O", 0.3876, 0.5782, 0.975], ["Si", 0.0889, 0.4255, 0.5961], ["Sr", 0.7307, 0.1, 0.6846], ["Sr", 0.8637, 0.4892, 0.2632], ["Sr", 0.2398, 0.6358, 0.3823], ["O", 0.8135, 0.3099, 0.316], ["O", 0.1617, 0.4365, 0.7085], ["O", 0.7199, 0.4939, 0.8863], ["Sr", 0.9707, 0.6398, 0.5169], ["O", 0.8439, 0.7344, 0.3813], ["O", 0.1338, 0.0437, 0.9761], ["O", 0.2425, 0.2234, 0.0361], ["O", 0.6199, 0.9162, 0.2533], ["O", 0.3375, 0.8686, 0.0386], ["Sr", 0.3498, 0.408, 0.079], ["Si", 0.1916, 0.155, 0.9316], ["Si", 0.7275, 0.6605, 0.3921], ["Sr", 0.6964, 0.9955, 0.9559], ["O", 0.7323, 0.9229, 0.6108], ["O", 0.0439, 0.3809, 0.2372], ["O", 0.4693, 0.3559, 0.4756], ["O", 0.5997, 0.6388, 0.7117], ["O", 0.633, 0.7413, 0.4432], ["O", 0.8684, 0.9026, 0.8747], ["Sr", 0.2662, 0.8312, 0.5839], ["Si", 0.8925, 0.0272, 0.2063], ["O", 0.8305, 0.4307, 0.0757], ["Si", 0.4609, 0.2935, 0.5957], ["Sr", 0.6319, 0.2811, 0.826], ["Sr", 0.4652, 0.8214, 0.3549], ["Sr", 0.1318, 0.1318, 0.6607], ["Sr", 0.5208, 0.555, 0.5421], ["Sr", 0.9231, 0.3006, 0.7441], ["O", 0.4658, 0.324, 0.9397], ["O", 0.3941, 0.6886, 0.4952]]}, "structure_after_r2scan": {"lattice_angstrom": [[12.025, -0.289, -0.108], [-0.289, 12.231, 0.024], [-0.108, 0.024, 11.987]], "sites_fractional": [["Si", 0.1324, 0.4744, 0.2044], ["Si", 0.2901, 0.875, 0.1618], ["Si", 0.8342, 0.512, 0.9671], ["Sr", 0.7616, 0.899, 0.415], ["Sr", 0.9839, 0.8123, 0.0049], ["O", 0.3935, 0.8631, 0.756], ["O", 0.1299, 0.7363, 0.9084], ["Sr", 0.9884, 0.2279, 0.3675], ["O", 0.6335, 0.8006, 0.9666], ["O", 0.1373, 0.9476, 0.6842], ["O", 0.1086, 0.2326, 0.8697], ["O", 0.256, 0.4666, 0.2637], ["O", 0.7507, 0.3154, 0.6576], ["Sr", 0.5255, 0.5138, 0.8583], ["O", 0.9066, 0.6914, 0.6977], ["O", 0.9438, 0.1249, 0.1389], ["O", 0.3328, 0.2384, 0.6137], ["O", 0.6169, 0.0883, 0.1092], ["Sr", 0.4485, 0.7668, 0.9196], ["O", 0.9307, 0.1072, 0.7003], ["Sr", 0.448, 0.1304, 0.9968], ["O", 0.6883, 0.5992, 0.263], ["Si", 0.6345, 0.0466, 0.2377], ["O", 0.1568, 0.4663, 0.0698], ["Sr", 0.0087, 0.3323, 0.0271], ["O", 0.1522, 0.8698, 0.1506], ["Sr", 0.7547, 0.7274, 0.8308], ["Sr", 0.9459, 0.0823, 0.904], ["O", 0.9687, 0.0011, 0.3214], ["O", 0.4196, 0.9508, 0.5152], ["Sr", 0.9356, 0.8984, 0.6819], ["O", 0.9363, 0.4684, 0.8919], ["O", 0.1351, 0.5034, 0.4929], ["Sr", 0.5468, 0.8153, 0.6231], ["O", 0.292, 0.1253, 0.8461], ["Sr", 0.7733, 0.5155, 0.6749], ["Sr", 0.3921, 0.1026, 0.3988], ["Sr", 0.1585, 0.0806, 0.1918], ["O", 0.5435, 0.1966, 0.5902], ["O", 0.3333, 0.98, 0.2372], ["Sr", 0.2232, 0.9061, 0.8607], ["O", 0.579, 0.1259, 0.3248], ["O", 0.1129, 0.7616, 0.459], ["Sr", 0.4264, 0.055, 0.7003], ["Sr", 0.3054, 0.3361, 0.7968], ["Sr", 0.0568, 0.5936, 0.794], ["Sr", 0.7112, 0.7544, 0.1391], ["O", 0.7737, 0.0662, 0.2626], ["Sr", 0.2524, 0.3452, 0.43], ["O", 0.7298, 0.5409, 0.4736], ["O", 0.852, 0.6424, 0.0039], ["Sr", 0.7644, 0.2452, 0.1324], ["O", 0.0804, 0.5939, 0.2308], ["O", 0.4833, 0.3872, 0.6935], ["O", 0.3219, 0.7597, 0.2231], ["O", 0.8152, 0.2183, 0.9267], ["O", 0.8662, 0.907, 0.146], ["Sr", 0.6756, 0.3125, 0.4536], ["Sr", 0.0265, 0.8067, 0.2947], ["Sr", 0.226, 0.6584, 0.059], ["O", 0.0714, 0.3014, 0.5518], ["O", 0.9667, 0.4718, 0.6301], ["O", 0.5799, 0.0906, 0.8333], ["O", 0.1993, 0.175, 0.3609], ["O", 0.3835, 0.5756, 0.9728], ["Si", 0.0874, 0.4283, 0.5945], ["Sr", 0.724, 0.1041, 0.6679], ["Sr", 0.8713, 0.4939, 0.2602], ["Sr", 0.2402, 0.6364, 0.3803], ["O", 0.8156, 0.3155, 0.3191], ["O", 0.1652, 0.4387, 0.7071], ["O", 0.7228, 0.5009, 0.8858], ["Sr", 0.9696, 0.6388, 0.5175], ["O", 0.8414, 0.7142, 0.3735], ["O", 0.1288, 0.0422, 0.9754], ["O", 0.2537, 0.2149, 0.0439], ["O", 0.6187, 0.915, 0.2559], ["O", 0.3417, 0.88, 0.0365], ["Sr", 0.354, 0.4086, 0.084], ["Si", 0.1951, 0.1533, 0.9357], ["Si", 0.7179, 0.6445, 0.3869], ["Sr", 0.6955, 0.9857, 0.9533], ["O", 0.7319, 0.9229, 0.6029], ["O", 0.0442, 0.375, 0.2357], ["O", 0.462, 0.3617, 0.4746], ["O", 0.597, 0.6409, 0.7132], ["O", 0.6307, 0.7306, 0.4345], ["O", 0.866, 0.903, 0.8732], ["Sr", 0.2624, 0.8352, 0.5833], ["Si", 0.8913, 0.0223, 0.2117], ["O", 0.8301, 0.4318, 0.0764], ["Si", 0.4585, 0.2957, 0.5944], ["Sr", 0.6453, 0.2856, 0.8371], ["Sr", 0.4614, 0.8291, 0.3576], ["Sr", 0.1309, 0.134, 0.6514], ["Sr", 0.5142, 0.5591, 0.543], ["Sr", 0.9284, 0.3024, 0.7463], ["O", 0.4729, 0.3251, 0.9458], ["O", 0.392, 0.6972, 0.5017]]}, "run_times": ["r²SCAN and HSE06 on the channel's crystal in our DFT code (8 atoms): 26 s on 16 vCPUs (Intel Xeon).", "melt and quench of the insulator on the channel with PET-MAD, 10 runs (214 atoms): 518 to 1,277 s each on 16 vCPUs (AMD EPYC, Intel Xeon).", "r²SCAN relaxation of the stack in our DFT code, 10 runs (214 atoms): 143 to 345 s each on 16 vCPUs (AMD EPYC, Intel Xeon).", "melt, quench and vibrations of the glass with PET-MAD, on its energy's gradient, 6 runs (99 atoms): 2,998 to 3,094 s each on 4 vCPUs (AMD EPYC).", "r²SCAN relaxation of the glass in our DFT code, 6 runs (99 atoms): 210 to 465 s each on 16 vCPUs (AMD EPYC, Intel Xeon).", "levels of the glass in our DFT code, once with HSE06 and twice with dielectric-dependent PBE0, 6 runs (99 atoms): 215 to 635 s each on 16 vCPUs (AMD EPYC, Intel Xeon)."]}